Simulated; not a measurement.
{"molecule": "IrOBr4", "what": "How tetrabromooxoiridium ionises, takes up an electron and breaks into ions, in the gas", "formula": "Br4IrO", "about": "Each species is calculated as one molecule in vacuum, in its lowest form found. Molecules are chosen to fill series, and some have never been made.", "series": ["The ions of MOBr4, in the gas", "The ions of Ir(O)X4, in the gas", "The ions of IrOBrₙ, in the gas", "Ions by the loss of O from MOBr4, in the gas", "Ions by the loss of O from Ir(O)X4, in the gas", "Ions by the loss of O from IrOBrₙ, in the gas", "Ions by the loss of Br from MOBr4, in the gas", "Ions by the loss of X from Ir(O)X4, in the gas", "Ions by the loss of Br from IrOBrₙ, in the gas"], "method": {"program": "PySCF 2.15.1, with density fitting. Our own code converges most of its orbitals, by direct minimisation, moves the atoms, and does some of its sums in a faster order.", "structures": "Relaxed in ωB97X-D3(BJ) and def2-TZVP (def2-SVP on C and H past 12 atoms), with core potentials beyond Kr, and with diffuse s and p functions for an anion. Differences of its forces gave the harmonic vibrations. Hirshfeld's charges and spins rest on spherical, spin-restricted Hartree–Fock atoms in their ground configurations, with fractional fillings.", "search": "A neutral's shapes, conformers and spins were searched with the learned potential OrbMol-v2, and then with DFT. Each ion was relaxed in its likely spins, first in def2-SVP, from the neutral's structure, from forms that the potential proposed and, with up to 8 atoms, from stretched and bent ones. It's the lowest form that any start reached, even if its bonds changed. Other isomers weren't searched for, and may lie lower.", "energies": "Differences of single points on those structures, with all electrons and scalar relativity (X2C), in x2c-TZVPPall with diffuse s, p and d functions (on H, x2c-TZVPall with a diffuse s). Each electronic state is the lowest found in ωB97X-D3(BJ), and the other methods start from it. Open shells are unrestricted, and so is a singlet where that was found to lower it. The main method is ωB97M-V, whose VV10 term is added after convergence, and B2GP-PLYP is a double hybrid. Each species has the spin that is lowest in ωB97M-V, unless all three other functionals put another lower. PBE0, and r²SCAN more so, tend to spread a hole or an extra electron too widely, which makes such ions too stable. An anion counts only if it holds its electron, in ωB97M-V and at its own structure, since the energy of one that doesn't depends on the basis.", "CCSD(T)": "On BHandHLYP's determinant of the same state, in x2c-QZVPPall with diffuse s to f functions (on H, x2c-TZVPPall with diffuse s and p). The empty orbitals are cut to the natural ones with fillings over about 10⁻⁴, and MP2 adds the rest. The valence is correlated, with the outer core of groups 1 to 12 and the filled d shell of groups 13 and 14. It isn't extrapolated to a complete basis.", "shared_terms": "Every method's value includes the same spin–orbit shift, from two-component X2C with Boettger's screening, in a split-valence basis, with 30% exact and 70% non-collinear Slater exchange, whose spin part is scaled where a transition metal's spin would otherwise change. In tests that scaling itself lowered a state by up to 0.14 eV (2% of an ionisation energy), and which states had it isn't recorded. The shift can also miss much of a degenerate level's lowering, which matters most in small radicals of heavy metals. Adiabatic values and thresholds are for 0 K, with the same unscaled zero-point energies. Vertical ones have none. An affinity is positive where the anion lies below the neutral.", "neutrals_whose_search_was_refined_in_PBE0-D3(BJ)_in_dft": ["IrBr4"]}, "checks_against_measurements": ["On 24 measured vertical ionisation energies of transition metals' compounds (d⁰ and d¹⁰ halides and oxides, metallocenes and two carbonyls), ωB97M-V is off by a mean of 0.22 eV (2.3%), which passes the limit of 5% that was set beforehand, as do its trends. It had no case like this one, so this counts as unchecked.", "On 23 measured adiabatic ionisation energies of transition metals' compounds (small oxides, carbonyls, Cp compounds and three monofluorides), ωB97M-V is off by a mean of 0.22 eV (2.9%), which passes the limit of 5% that was set beforehand, as do its trends. It had no case like this one, so this counts as unchecked.", "On 36 measured adiabatic electron affinities of transition metals' compounds (mostly oxides and carbonyls, with only two halides), ωB97M-V is off by a mean of 0.20 eV (9.8%), which passes the limit of 12% that was set beforehand, as do its trends. It had no case like this one, so this counts as unchecked.", "On 14 measured vertical detachment energies (two thirds of them of metal halides' closed-shell anions), ωB97M-V is off by a mean of 0.13 eV (2.7%), but that is too few to judge. It gave no value for 1 more. Its mean signed error is -2.0%, and its largest is 0.22 eV. Its differences between related molecules are 17% off, and 5 of the 5 that are clearly not zero have the right sign. The other methods' mean errors are PBE0-D3(BJ) 11.1% on 14, r²SCAN-D4 15.0% on 14, B2GP-PLYP-D3(BJ) 5.4% on 14, CCSD(T) 1.2% on 14.", "On 16 measured thresholds of dissociative ionisation (of halomethanes, three hydrides and three carbonyls), ωB97M-V is off by a mean of 0.25 eV (2.1%), which passes the limit of 3% that was set beforehand, as do its trends. It had no case like this one, so this counts as unchecked.", "Vertical affinities and the other thresholds have no check of their own."], "check_of_the_search": "120 of these molecules, of up to 25 atoms, were drawn at random and calculated again from other starts, with twice the search. Of 63 main-group ones, 59 kept their ionisation energies and adiabatic affinity within 0.05 eV (about 0.5% of an ionisation energy), and in 1 a value changed by over 0.2 eV or only one search found the ion. Of 57 with a transition metal, 54 kept their ionisation energies and adiabatic affinity within 0.05 eV (about 0.5% of an ionisation energy), and in none a value changed by over 0.2 eV or only one search found the ion.", "check_in_a_second_code": "Psi4 1.11 repeated ωB97M-V's single points for 56 small molecules drawn at random, from its own first guess and with no search for the electronic state. Of 99 adiabatic ionisation energies and affinities, 88 agree within 0.02 eV (about 0.2% of an ionisation energy, or 1% of an affinity), and 9 differ by over 0.1 eV. In 8 of those Psi4's total energies are the higher, as they would be if it stopped in a higher state. The median difference is 0.3 meV. ", "doubts": ["Some of these results are doubtful; see the notes after them."], "ionisation": {"vertical_ionisation_energy": {"eV": {"ωB97M-V": 9.94, "PBE0-D3(BJ)": 9.61, "r²SCAN-D4": 9.37, "B2GP-PLYP-D3(BJ)": 9.88, "CCSD(T)": 9.72}, "agreement": "They agree on its sign, and span 0.57 eV (6% of ωB97M-V's)."}, "adiabatic_ionisation_energy": {"the_ion_is": "rearranged", "eV": {"ωB97M-V": 9.17, "PBE0-D3(BJ)": 9.24, "r²SCAN-D4": 9.41, "B2GP-PLYP-D3(BJ)": 9.11, "CCSD(T)": 9.15}, "agreement": "They agree on its sign, and span 0.30 eV (3% of ωB97M-V's).", "of_which_eV": {"zero-point": 0.0, "spin–orbit": -0.01}}, "the_ion's_relaxation_from_the_neutral's_structure_in_ωB97M-V_eV": -0.76, "the_orbital_that_is_emptied_in_ωB97M-V": {"percent_on": {"Br 4p": 75, "Ir 5d": 18, "O 2p": 6}, "rms_radius_Å": 2.4, "note": "One of the two states is a broken-symmetry singlet, which can make this orbital too local.", "without_that_electron_it_is_a": "singlet"}, "notes": ["IrOBr4⁺ has 1 stretched or broken Ir–Br bond (3.76 Å) and 1 new Br–Br contact at a bonding distance (2.27 Å).", "A spectrum is unlikely to show the adiabatic value, since that form is so unlike the neutral, and a barrier may lie between them.", "In the search's def2-SVP, the lowest form with the neutral's bonds is a triplet 0.4 eV higher, which may not be a minimum."]}, "attachment": {"vertical_electron_affinity": {"eV": {"ωB97M-V": 4.03, "PBE0-D3(BJ)": 3.8, "r²SCAN-D4": 3.55, "B2GP-PLYP-D3(BJ)": 3.62, "CCSD(T)": 3.74}, "agreement": "They agree on its sign, and span 0.48 eV (12% of ωB97M-V's).", "of_which_eV": {"spin–orbit": 0.06}}, "adiabatic_electron_affinity": {"eV": {"ωB97M-V": 4.61, "PBE0-D3(BJ)": 4.36, "r²SCAN-D4": 4.16, "B2GP-PLYP-D3(BJ)": 4.34, "CCSD(T)": 4.39}, "agreement": "They agree on its sign, and span 0.45 eV (10% of ωB97M-V's).", "of_which_eV": {"zero-point": 0.02, "spin–orbit": -0.04}}, "anion's_vertical_detachment_energy": {"eV": {"ωB97M-V": 5.01, "PBE0-D3(BJ)": 4.67, "r²SCAN-D4": 4.34, "B2GP-PLYP-D3(BJ)": 4.95, "CCSD(T)": 4.72}, "agreement": "They agree on its sign, and span 0.67 eV (13% of ωB97M-V's).", "of_which_eV": {"spin–orbit": -0.24}}, "the_ion's_relaxation_from_the_neutral's_structure_in_ωB97M-V_eV": -0.67, "the_extra_electron's_orbital_in_the_relaxed_anion_in_ωB97M-V": {"percent_on": {"Br 4p": 40, "Ir 5d": 40, "O 2p": 18}, "rms_radius_Å": 2.0, "without_that_electron_it_is_a": "doublet"}}, "breaking": {"a_threshold_is": "The least energy that an electron has to bring, for two parts at rest in their lowest forms. An ion can appear later than that, since no barrier or rate of breaking is calculated, and attachment happens only at the molecule's resonances, which aren't calculated either. A negative threshold means that the step gives out energy. To break a bond into neutrals or an ion pair, an electron usually has to excite the molecule first, which can take several eV more than the energy given. Only the breaks that are listed were calculated, and another, such as one within a ligand or the loss of H2 or HX, may need less.", "breaks": [{"parts": [{"species": "IrBr4", "name": "iridium tetrabromide", "spins": {"IrBr4": "doublet", "IrBr4⁺": "singlet", "IrBr4⁻": "triplet"}, "in_ωB97M-V_eV": {"adiabatic ionisation energy": 8.9, "adiabatic electron affinity": 4.58}}, {"species": "O", "name": "oxygen atom", "spins": {"O": "triplet", "O⁺": "quartet", "O⁻": "doublet"}, "in_ωB97M-V_eV": {"adiabatic ionisation energy": 13.79, "adiabatic electron affinity": 1.47}}], "thresholds": [{"bond dissociation energy at 0 K": "IrOBr4 → IrBr4 + O", "eV": {"ωB97M-V": 2.88, "PBE0-D3(BJ)": 3.02, "r²SCAN-D4": 3.49, "B2GP-PLYP-D3(BJ)": 3.26, "CCSD(T)": 3.17}, "agreement": "They agree on its sign, and span 0.61 eV (21% of ωB97M-V's).", "of_which_eV": {"zero-point": -0.1, "spin–orbit": -0.07}}, {"dissociative ionisation": "e⁻ + IrOBr4 → IrBr4⁺ + O + 2 e⁻", "eV": {"ωB97M-V": 11.78, "PBE0-D3(BJ)": 11.67, "r²SCAN-D4": 11.94, "B2GP-PLYP-D3(BJ)": 11.73, "CCSD(T)": 11.87}, "agreement": "They agree on its sign, and span 0.27 eV (2% of ωB97M-V's).", "of_which_eV": {"zero-point": -0.09, "spin–orbit": -0.05}, "dissociation_energy_of_IrOBr4⁺_into_these_in_ωB97M-V_eV": 2.62}, {"dissociative ionisation": "e⁻ + IrOBr4 → IrBr4 + O⁺ + 2 e⁻", "eV": {"ωB97M-V": 16.67, "PBE0-D3(BJ)": 16.85, "r²SCAN-D4": 17.18, "B2GP-PLYP-D3(BJ)": 16.9, "CCSD(T)": 16.67}, "agreement": "They agree on its sign, and span 0.51 eV (3% of ωB97M-V's).", "of_which_eV": {"zero-point": -0.1, "spin–orbit": -0.07}, "dissociation_energy_of_IrOBr4⁺_into_these_in_ωB97M-V_eV": 7.5}, {"dissociative attachment": "e⁻ + IrOBr4 → IrBr4⁻ + O", "eV": {"ωB97M-V": -1.7, "PBE0-D3(BJ)": -1.23, "r²SCAN-D4": -0.6, "B2GP-PLYP-D3(BJ)": -0.86, "CCSD(T)": -1.27}, "agreement": "They agree on its sign, and span 1.10 eV (65% of ωB97M-V's).", "of_which_eV": {"zero-point": -0.1, "spin–orbit": -0.12}, "dissociation_energy_of_IrOBr4⁻_into_these_in_ωB97M-V_eV": 2.92}, {"dissociative attachment": "e⁻ + IrOBr4 → IrBr4 + O⁻", "eV": {"ωB97M-V": 1.41, "PBE0-D3(BJ)": 1.65, "r²SCAN-D4": 2.0, "B2GP-PLYP-D3(BJ)": 1.88, "CCSD(T)": 1.78}, "agreement": "They agree on its sign, and span 0.59 eV (42% of ωB97M-V's).", "of_which_eV": {"zero-point": -0.1, "spin–orbit": -0.07}, "dissociation_energy_of_IrOBr4⁻_into_these_in_ωB97M-V_eV": 6.03}, {"ion pair": "e⁻ + IrOBr4 → IrBr4⁺ + O⁻ + e⁻", "eV": {"ωB97M-V": 10.31, "PBE0-D3(BJ)": 10.3, "r²SCAN-D4": 10.45, "B2GP-PLYP-D3(BJ)": 10.35, "CCSD(T)": 10.48}, "agreement": "They agree on its sign, and span 0.18 eV (2% of ωB97M-V's).", "of_which_eV": {"zero-point": -0.09, "spin–orbit": -0.05}}]}, {"parts": [{"species": "IrOBr3", "name": "tribromooxoiridium", "spins": {"IrOBr3": "singlet", "IrOBr3⁺": "doublet", "IrOBr3⁻": "doublet"}, "in_ωB97M-V_eV": {"adiabatic ionisation energy": 9.67, "adiabatic electron affinity": 3.69}}, {"species": "Br", "name": "bromine atom", "spins": {"Br": "doublet", "Br⁺": "triplet", "Br⁻": "singlet"}, "in_ωB97M-V_eV": {"adiabatic ionisation energy": 11.71, "adiabatic electron affinity": 3.23}}], "thresholds": [{"bond dissociation energy at 0 K": "IrOBr4 → IrOBr3 + Br", "eV": {"ωB97M-V": 0.75, "PBE0-D3(BJ)": 1.05, "r²SCAN-D4": 1.26, "B2GP-PLYP-D3(BJ)": 0.85, "CCSD(T)": 0.81}, "agreement": "They agree on its sign, and span 0.51 eV (68% of ωB97M-V's).", "of_which_eV": {"zero-point": -0.03, "spin–orbit": -0.15}}, {"dissociative ionisation": "e⁻ + IrOBr4 → IrOBr3⁺ + Br + 2 e⁻", "eV": {"ωB97M-V": 10.42, "PBE0-D3(BJ)": 10.42, "r²SCAN-D4": 10.37, "B2GP-PLYP-D3(BJ)": 10.43, "CCSD(T)": 10.36}, "agreement": "They agree on its sign, and span 0.07 eV (1% of ωB97M-V's).", "of_which_eV": {"zero-point": -0.04, "spin–orbit": -0.12}, "dissociation_energy_of_IrOBr4⁺_into_these_in_ωB97M-V_eV": 1.26}, {"dissociative ionisation": "e⁻ + IrOBr4 → IrOBr3 + Br⁺ + 2 e⁻", "eV": {"ωB97M-V": 12.46, "PBE0-D3(BJ)": 12.8, "r²SCAN-D4": 13.07, "B2GP-PLYP-D3(BJ)": 12.52, "CCSD(T)": 12.49}, "agreement": "They agree on its sign, and span 0.61 eV (5% of ωB97M-V's).", "of_which_eV": {"zero-point": -0.03, "spin–orbit": -0.2}, "dissociation_energy_of_IrOBr4⁺_into_these_in_ωB97M-V_eV": 3.29}, {"dissociative attachment": "e⁻ + IrOBr4 → IrOBr3⁻ + Br", "eV": {"ωB97M-V": -2.94, "PBE0-D3(BJ)": -2.42, "r²SCAN-D4": -2.09, "B2GP-PLYP-D3(BJ)": -2.28, "CCSD(T)": -2.69}, "agreement": "They agree on its sign, and span 0.85 eV (29% of ωB97M-V's).", "of_which_eV": {"zero-point": -0.05, "spin–orbit": -0.18}, "dissociation_energy_of_IrOBr4⁻_into_these_in_ωB97M-V_eV": 1.67}, {"dissociative attachment": "e⁻ + IrOBr4 → IrOBr3 + Br⁻", "eV": {"ωB97M-V": -2.48, "PBE0-D3(BJ)": -2.22, "r²SCAN-D4": -2.07, "B2GP-PLYP-D3(BJ)": -2.38, "CCSD(T)": -2.45}, "agreement": "They agree on its sign, and span 0.41 eV (17% of ωB97M-V's).", "of_which_eV": {"zero-point": -0.03, "spin–orbit": 0.01}, "dissociation_energy_of_IrOBr4⁻_into_these_in_ωB97M-V_eV": 2.13}, {"ion pair": "e⁻ + IrOBr4 → IrOBr3⁺ + Br⁻ + e⁻", "eV": {"ωB97M-V": 7.19, "PBE0-D3(BJ)": 7.15, "r²SCAN-D4": 7.04, "B2GP-PLYP-D3(BJ)": 7.2, "CCSD(T)": 7.1}, "agreement": "They agree on its sign, and span 0.16 eV (2% of ωB97M-V's).", "of_which_eV": {"zero-point": -0.04, "spin–orbit": 0.03}}]}], "notes": ["In ωB97M-V the lowest dissociative ionisation here is e⁻ + IrOBr4 → IrOBr3⁺ + Br + 2 e⁻, at 10.42 eV. It's the lowest in the other methods too.", "In ωB97M-V the lowest dissociative attachment here is e⁻ + IrOBr4 → IrOBr3⁻ + Br, at -2.94 eV. Another is lower in B2GP-PLYP-D3(BJ)."]}, "structures": [{"species": "IrOBr4", "spin": "doublet", "⟨S²⟩_in_ωB97M-V": 0.76, "spins_relaxed": ["doublet", "quartet"], "starts_relaxed": {"by the learned potential": 34, "by DFT": 11}, "in_ωB97X-D3(BJ)": {"parts": [{"part": "Ir", "count": 1, "Hirshfeld_charge_e": 0.42, "Hirshfeld_spin": 0.43}, {"part": "O", "count": 1, "distances_Å": {"Ir–O": 1.677}, "Hirshfeld_charge_e": -0.1, "Hirshfeld_spin": 0.49}, {"part": "Br", "count": 2, "distances_Å": {"Ir–Br": 2.337}, "Hirshfeld_charge_e": 0.01, "Hirshfeld_spin": -0.03}, {"part": "Br", "count": 2, "distances_Å": {"Ir–Br": 2.444}, "Hirshfeld_charge_e": -0.17, "Hirshfeld_spin": 0.07}], "angles_degrees": {"Br–Ir–Br": [88, 127, 169], "Br–Ir–O": [95, 96, 117]}, "zero_point_energy_eV": 0.188, "harmonic_wavenumbers_cm⁻¹": "52 109 115 116 117 202 214 221 266 276 324 1024", "atoms_Å": "Ir 0.000 0.000 0.000; O -0.313 0.785 -1.448; Br -0.067 1.303 1.939; Br -2.328 -0.596 0.446; Br 2.414 0.378 -0.043; Br 0.457 -2.288 -0.126"}}, {"species": "IrOBr4⁺", "spin": "singlet", "spins_relaxed": ["singlet", "triplet"], "electronic_energies_of_other_low_spins_over_this_one_eV": {"triplet": {"ωB97M-V": 0.56, "PBE0-D3(BJ)": 0.3, "r²SCAN-D4": 0.05, "B2GP-PLYP-D3(BJ)": 0.59}}, "starts_relaxed": {"by the learned potential": 40, "by DFT": 19}, "in_ωB97X-D3(BJ)": {"parts": [{"part": "Ir", "count": 1, "Hirshfeld_charge_e": 0.46}, {"part": "O", "count": 1, "distances_Å": {"Ir–O": 1.643}, "Hirshfeld_charge_e": -0.09}, {"part": "Br", "count": 1, "distances_Å": {"Ir–Br": 2.338}, "Hirshfeld_charge_e": 0.06}, {"part": "Br", "count": 1, "distances_Å": {"Ir–Br": 3.759}, "Hirshfeld_charge_e": 0.19}, {"part": "Br", "count": 1, "distances_Å": {"Ir–Br": 2.324}, "Hirshfeld_charge_e": 0.06}, {"part": "Br", "count": 1, "distances_Å": {"Ir–Br": 2.443}, "Hirshfeld_charge_e": 0.31}], "angles_degrees": {"Br–Ir–Br": [36, 72, 86, 94, 109, 120], "Br–Ir–O": [114, 116, 117, 129]}, "zero_point_energy_eV": 0.186, "harmonic_wavenumbers_cm⁻¹": "29 45 59 90 97 181 226 234 293 328 338 1079", "atoms_Å": "Ir 0.000 0.000 0.000; O 0.971 1.239 -0.469; Br -0.507 -0.171 2.276; Br 0.394 -3.123 -2.055; Br -1.950 -0.289 -1.232; Br 0.500 -2.390 0.092"}}, {"species": "IrOBr4⁻", "spin": "triplet", "⟨S²⟩_in_ωB97M-V": 2.01, "spins_relaxed": ["singlet", "triplet", "quintet"], "electronic_energies_of_other_low_spins_over_this_one_eV": {"singlet": {"ωB97M-V": 0.31, "PBE0-D3(BJ)": 0.27, "r²SCAN-D4": 0.27, "B2GP-PLYP-D3(BJ)": 0.23, "note": "This is a mixture of spins (⟨S²⟩ is 1.01 in ωB97M-V), so the pure singlet's gap may differ much. It's probably about twice as large."}}, "starts_relaxed": {"by the learned potential": 63, "by DFT": 21}, "in_ωB97X-D3(BJ)": {"parts": [{"part": "Ir", "count": 1, "Hirshfeld_charge_e": 0.32, "Hirshfeld_spin": 0.93}, {"part": "O", "count": 1, "distances_Å": {"Ir–O": 1.722}, "Hirshfeld_charge_e": -0.19, "Hirshfeld_spin": 0.86}, {"part": "Br", "count": 4, "distances_Å": {"Ir–Br": 2.447}, "Hirshfeld_charge_e": -0.28, "Hirshfeld_spin": 0.05}], "angles_degrees": {"Br–Ir–Br": [88, 89, 161], "Br–Ir–O": [99]}, "zero_point_energy_eV": 0.17, "harmonic_wavenumbers_cm⁻¹": "47 106 106 108 109 167 168 211 232 256 256 975", "atoms_Å": "Ir 0.000 0.000 0.000; O -0.339 0.833 -1.469; Br -0.212 1.861 1.575; Br -2.275 -0.680 0.595; Br 2.428 0.298 0.078; Br 0.368 -2.246 -0.900"}}], "notes_on_the_results": {"doubts": ["ωB97M-V is 0.43 eV from CCSD(T) for e⁻ + IrOBr4 → IrBr4⁻ + O (and over 0.35 eV for 1 more threshold), so the main value is unsure.", "CCSD(T) is unsure, since its triples move it by 0.85 eV for e⁻ + IrOBr4 → IrBr4⁻ + O (and over 0.6 eV for 2 more thresholds).", "The methods disagree on the spin of IrBr4: the quartet is lower in r²SCAN-D4, by up to 0.08 eV. The relaxed IrBr4 is taken as the doublet in every method.", "In the reference determinant of B2GP-PLYP-D3(BJ), IrOBr3⁺ is a mixture of spins (⟨S²⟩ is 0.92, against 0.75 for a pure doublet), which makes B2GP-PLYP-D3(BJ) less sure.", "In the reference determinant of CCSD(T), IrOBr3⁻ is a mixture of spins (⟨S²⟩ is 0.90, against 0.75 for a pure doublet), which makes CCSD(T) and B2GP-PLYP-D3(BJ) less sure.", "In ωB97M-V, IrOBr4⁺ at the neutral's structure is a mixture of spins (⟨S²⟩ is 0.64, against 0.00 for a pure singlet), and no energy is corrected for that.", "The run of IrOBr4⁺ at the neutral's structure with spin–orbit coupling didn't converge in its own spin, so its values lack that shift.", "In the reference determinant of CCSD(T), IrOBr4 at the anion's structure is a mixture of spins (⟨S²⟩ is 1.25, against 0.75 for a pure doublet), which makes CCSD(T) and B2GP-PLYP-D3(BJ) less sure."]}, "run_times": ["search over shapes, conformers and spins, with the learned potential OrbMol-v2, 2 runs (5 to 6 atoms): 21 to 28 s each on 4 vCPUs (AMD EPYC, Intel Xeon).", "ωB97X-D3(BJ) relaxations of a neutral species, with its vibrations, and its single points in four functionals and with spin–orbit coupling, and its ions at that structure, its Hartree–Fock orbitals and its dipole in small fields, in PySCF, 3 runs (5 to 6 atoms): 2,744 to 8,664 s each on 8 vCPUs (AMD EPYC).", "CCSD(T) in a quadruple-zeta basis, in PySCF, 6 runs (6 atoms): 858 to 9,563 s each on 32 vCPUs (AMD EPYC).", "search over the ions' shapes, conformers and spins, with the learned potential OrbMol-v2, 3 runs (5 to 6 atoms): 28 to 56 s each on 4 vCPUs (AMD EPYC).", "ωB97X-D3(BJ) relaxations of a cation, with its vibrations, and its single points in four functionals and with spin–orbit coupling, in PySCF, 3 runs (5 to 6 atoms): 2,169 to 6,312 s each on 8 vCPUs (AMD EPYC, Intel Xeon).", "ωB97X-D3(BJ) relaxations of an anion, with its vibrations, and its single points in four functionals and with spin–orbit coupling, in PySCF, 3 runs (5 to 6 atoms): 4,255 to 10,312 s each on 8 vCPUs (AMD EPYC).", "CCSD(T) in a quadruple-zeta basis, in PySCF, 12 runs (5 atoms): 391 to 6,433 s each on 16 vCPUs (AMD EPYC, Intel Xeon).", "ωB97X-D3(BJ) relaxations of a neutral species, with its vibrations, and its single points in four functionals and with spin–orbit coupling, and its ions at that structure, its Hartree–Fock orbitals and its dipole in small fields, in PySCF, 2 runs (1 atoms): 18 to 36 s each on 4 vCPUs (AMD EPYC).", "CCSD(T) in a quadruple-zeta basis, in PySCF, 6 runs (1 atoms): 5 to 16 s each on 4 vCPUs (AMD EPYC).", "ωB97X-D3(BJ) relaxations of a cation, with its vibrations, and its single points in four functionals and with spin–orbit coupling, in PySCF, 2 runs (1 atoms): 7 to 17 s each on 4 vCPUs (AMD EPYC).", "ωB97X-D3(BJ) relaxations of an anion, with its vibrations, and its single points in four functionals and with spin–orbit coupling, in PySCF, 2 runs (1 atoms): 10 to 22 s each on 4 vCPUs (AMD EPYC).", "a repeat of two charges' ωB97M-V single points, for the orbital between them, in PySCF (6 atoms): 354 s on 8 vCPUs (Intel Xeon)."]}